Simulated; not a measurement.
{"formula": "VO(SeO3)", "space_group": "P2_1/c", "property": "electronic permittivity and Born charges", "method": {"name": "HSE06 perturbation theory, with the ions held, on the structure from r²SCAN+U (U = 1 eV on V), in its magnetic order", "program": "dft", "known_error": "In our tests of HSE06 on 15 magnetic insulators, beside four in which it gave no value or didn't finish, the electronic permittivity was typically 6% from the measured one, and no crystal's mean error was much over 10%, except in two compounds of Eu, whose values were 20 and 51% too high."}, "notes": ["The indices and the reflectance, at normal incidence, hold well below the gap and above the vibrations, and the polarisability is by Clausius and Mossotti's relation. A single permittivity is a mean over directions, and the single index and the reflectance follow from the mean electronic permittivity. The principal indices are listed lowest first, and the birefringence is their spread.", "Tensors have x along a and y in the plane of a and b, and a Born tensor is that of the atom at its site's listed position, with a row for each direction of the field. An element's sites are numbered in the structure's order.", "The structure's stability wasn't tested in HSE06.", "The remaining notes are on the crystal's structure and ground state.", "r²SCAN+U can choose the wrong magnetic order, or give one to a crystal that really has none.", "A U can give moments to a compound with one d electron that really has none, as it does the metal SrVO₃, and VO₂, whose ions really pair."], "caution": "The crystal's structure or ground state is in some doubt; see the notes after the results.", "values": {"electronic_permittivity": 3.9, "refractive_index": 1.97, "principal_refractive_indices": [1.859, 2.025, 2.034], "birefringence": 0.176, "reflectance_below_the_gap": 0.107, "electronic_polarisability_Å3_per_formula_unit": 9.08, "electronic_permittivity_tensor": [[3.54, 0, -0.23], [0, 4.1, 0], [-0.23, 0, 4.05]], "born_charges_e": [{"site": "V", "mean": 4.23, "tensor": [[4.27, -0.14, -0.28], [-0.31, 4.05, 0.24], [0.2, -0.37, 4.38]]}, {"site": "Se", "mean": 3.28, "tensor": [[2.09, -0.09, -0.3], [-0.06, 4.01, 0.27], [-0.79, 0.06, 3.75]]}, {"site": "O1", "mean": -2.16, "tensor": [[-0.96, 0.26, 0.23], [0.8, -3.39, 0.29], [0.28, 0.06, -2.12]]}, {"site": "O2", "mean": -1.71, "tensor": [[-1.36, 0.23, 0.1], [0.65, -1.84, -1.04], [0.7, -1.09, -1.93]]}, {"site": "O3", "mean": -1.94, "tensor": [[-0.73, -0.02, 0.27], [-0.39, -1.94, -1.26], [-0.3, -1.11, -3.16]]}, {"site": "O4", "mean": -1.7, "tensor": [[-3.32, -0.02, -0.02], [-0.29, -0.89, 0.07], [-0.08, -0.01, -0.91]]}]}, "structure": {"cell": {"a": 3.958, "b": 9.815, "c": 8.063, "beta": 98.71}, "sites": [["V", "4e", 0.0284, 0.0039, 0.3051], ["Se", "4e", 0.1896, 0.7095, 0.5309], ["O", "4e", 0.0169, 0.1293, 0.5035], ["O", "4e", 0.1113, 0.1154, 0.8944], ["O", "4e", 0.1253, 0.6646, 0.3258], ["O", "4e", 0.4355, 0.5063, 0.805]], "relaxed_in": "r²SCAN+U (U = 1 eV on V)", "starting_structure": "a calculated one from the Materials Project"}, "ground_state": {"method": "r²SCAN+U", "program": "dft", "energy_above_hull_meV_per_atom": 8, "magnetic_order": "ferromagnetic", "kind_of_order_is_decided_in_this_method": false}, "notes_on_the_results": {"notes": ["The remaining notes are on the crystal's structure and ground state.", "The magnetic order is undecided, since the lowest states are too close to rank with confidence.", "The gap depends on the order: in r²SCAN+U and on the same k-points, another state, with opposed spins and no net moment, has a gap that is 0.18 eV wider."]}, "run_times": {"this_property": ["HSE06 single point (24 atoms, 20 k-points, spin-polarised): 3.8 min on 16 vCPUs (AMD EPYC).", "HSE06 DFPT permittivity and Born charges with their ground state (24 atoms, 20 k-points, further k-points of its own for the field's response, spin-polarised): 6.0 min on 32 vCPUs (AMD EPYC).", "Together these used 4.2 vCPU-hours."]}}